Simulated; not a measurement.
{"formula": "Th4OsRhTe2", "space_group": "P2/m", "property": "relaxed structure and formation energy", "method": {"name": "r²SCAN+rVV10", "program": "our DFT code"}, "notes": ["A learned potential took the relaxation's first steps, and DFT finished it. No distortion of lower symmetry was looked for, except any that an order of spins or orbitals brings, so the crystal may be unstable against one.", "The values with spin–orbit coupling rest on a further run, with no atom moved. All the others leave it out. In our tests on ThN and ThTe, the coupling raised the formation energy by 0.01 eV per atom in our DFT code, but by 0.06 and 0.03 in VASP.", "The hull is built from a list of measured and predicted phases of these elements, in the same method. Most of those were relaxed by a learned potential and then loosely by DFT, which in a few left the potential's cell as it was.", "In our tests the cohesive energies of 22 transition metals missed by 0.4 eV per atom on average, and a compound carries its elements' errors in proportion.", "In our tests the cohesive energies of Th to Cm missed by up to 1 eV per atom.", "The states at the Fermi level are averaged over about 0.1 eV.", "A label such as Th1 counts that element's sites, in the structure's order.", "The formation energy is relative to fcc Th, hcp Os, fcc Rh and trigonal Te.", "Our list of phases has no other structure of this formula, so none was compared.", "Thorium has no stable isotope, so this crystal is radioactive."], "values": {"formation_energy_eV_per_atom": -1.06, "energy_above_hull_meV_per_atom": 0, "cohesive_energy_eV_per_atom": 6.66, "band_gap_eV": 0.0, "states_at_fermi_level_per_eV_per_atom": 0.52, "unenhanced_sommerfeld_coefficient_mJ_per_K2_per_mol_of_atoms": 1.23, "density_g_per_cm3": 10.61, "volume_Å3_per_atom": 28.89, "magnetic_order": "none", "formation_energy_with_spin_orbit_eV_per_atom": -1.049, "band_gap_with_spin_orbit_eV": 0.0, "states_at_fermi_level_with_spin_orbit_per_eV_per_atom": 0.55, "dimensions_of_bonding": 3, "is_polar": false, "nearest_neighbours_Å": {"Th–Os": 2.83, "Th–Rh": 2.87, "Th–Te": 3.31}, "neighbours": {"Th1": "1 Os at 2.83 Å, 2 Rh at 2.87 Å and 3 Te (2 at 3.32 and 1 at 3.35 Å)", "Th2": "2 Os at 2.84 Å, 1 Rh at 2.88 Å and 3 Te (1 at 3.31 and 2 at 3.34 Å)", "Os": "6 Th (2 at 2.83 and 4 at 2.84 Å) [octahedron, angles 86 to 94°]", "Rh": "6 Th (4 at 2.87 and 2 at 2.88 Å) [octahedron, angles 86 to 94°]", "Te1": "6 Th (2 at 3.31 and 4 at 3.32 Å) [TeTh₆ octahedron, angles 77 to 103°]", "Te2": "6 Th (4 at 3.34 and 2 at 3.35 Å) [TeTh₆ octahedron, angles 77 to 103°]"}, "shortest_distances_of_other_pairs_Å": {"Th–Th": 3.86}, "lowest_mixture_of_other_formulas": [{"formula": "Th3OsTe2", "space_group": "C2/m", "share_of_atoms": 0.75, "formation_energy_eV_per_atom": -1.086, "structure_is_from": "Alexandria"}, {"formula": "ThRh", "space_group": "Cmcm", "share_of_atoms": 0.25, "formation_energy_eV_per_atom": -0.972, "structure_is_from": "the Materials Project"}], "energy_above_that_mixture_meV_per_atom": -3}, "structure": {"cell": {"a": 7.214, "b": 4.174, "c": 8.044, "beta": 107.43}, "sites": [["Th", "2m", 0.2627, 0, 0.8], ["Th", "2n", 0.2295, 0.5, 0.2], ["Os", "1a", 0, 0, 0], ["Rh", "1e", 0.5, 0.5, 0], ["Te", "1f", 0, 0.5, 0.5], ["Te", "1g", 0.5, 0, 0.5]], "relaxed_in": "r²SCAN+rVV10", "before_relaxation": {"source": "a calculated one from the Alexandria database", "space_group": "P2/m", "cell": {"a": 7.252, "b": 4.196, "c": 8.079, "beta": 107.49}, "sites": [["Th", "2m", 0.2615, 0, 0.7992], ["Th", "2n", 0.23, 0.5, 0.2006], ["Os", "1a", 0, 0, 0], ["Rh", "1e", 0.5, 0.5, 0], ["Te", "1f", 0, 0.5, 0.5], ["Te", "1g", 0.5, 0, 0.5]]}}, "notes_on_the_results": {"notes": ["Through its 3 Te, each Th shares edges with 3 Th, and corners with 9 Th (Th–Te–Th 77 to 180°). That count leaves out Os and Rh.", "No lower state came from starting with parallel or opposed spins."], "on_the_method": {"known_error": "On compounds with a large volume per atom in our tests, it missed measured formation enthalpies by 0.06 eV per atom and volumes by 1.7% on average. Its competing phases and elements may have used any of our builds. Put on one zero, their energies agreed within 0.13 meV per atom in nine of ten, but about one magnetic run in fifty ended in another state."}}, "run_times": {"relaxation_and_ground_state": ["The learned potential PET-MAD, first guess at the structure, which DFT may not use (8 atoms): 11 s on 4 vCPUs (Intel Xeon).", "Our DFT code, r²SCAN+rVV10 single point, 4 runs (8 atoms): from 20 s (144 k-points, light settings) to 26 s (140 k-points, light settings) on 4 vCPUs (Intel Xeon), summing to 92 s.", "Our DFT code, r²SCAN+rVV10 single point, 9 runs: from 7 s to 28 s (both of those: 8 atoms, 140 k-points, spin-polarised, light settings) on 16 vCPUs, summing to 2.6 min.", "Our DFT code, r²SCAN+rVV10 relaxation, 2 runs (8 atoms): 10 s (168 k-points, 7 steps) and 28 s (384 k-points, 5 steps) on 16 vCPUs.", "Our DFT code, r²SCAN+rVV10 single point with band energies (8 atoms, 200 k-points, bands at 276 k-points): 27 s on 16 vCPUs (Intel Xeon).", "Our DFT code, r²SCAN+rVV10 single point with density of states (8 atoms, 80 k-points, 640-point k-mesh for the density of states): 9 s on 16 vCPUs (Intel Xeon).", "Our DFT code, r²SCAN+rVV10+SOC single point with density of states (8 atoms, 80 k-points, 640-point k-mesh for the density of states): 2.3 min on 16 vCPUs (Intel Xeon).", "Together these used 1.8 vCPU-hours."]}}